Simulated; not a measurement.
{"formula": "Cs4CaHg3F12", "space_group": "Im-3m", "property": "band gap", "method": {"name": "HSE06, without phonons or spin–orbit coupling, but for the values that name the coupling", "program": "dft", "known_error": "In our tests on 150 semiconductors to which it gave 1 to 4 eV, HSE06 missed the measured gap by 0.3 eV on average, and was up to about 1 eV too narrow in ionic ones."}, "notes": ["Whether the gap is direct is left open, since the calculated cell is nearly 4 copies of a smaller one, whose bands it folds together.", "The change that spin–orbit coupling makes to the gap is from HSE06 made self-consistent with it.", "In our tests on 16 gaps under 4 eV, HSE06 with the coupling was 0.2 eV narrower than measured on average, and it can be 1 eV narrower in an ionic crystal."], "values": {"band_gap_eV": 3.21, "gap_type": null, "least_direct_gap_eV": null, "band_gap_with_spin_orbit_eV": 3.1}, "structure": {"cell": {"a": 9.136}, "sites": [["Cs", "8c", 0.25, 0.25, 0.25], ["Ca", "2a", 0, 0, 0], ["Hg", "6b", 0, 0.5, 0.5], ["F", "12d", 0.25, 0, 0.5], ["F", "12e", 0.246, 0, 0]], "relaxed_in": "r²SCAN", "starting_structure": "a calculated one from the Alexandria database"}, "ground_state": {"method": "r²SCAN", "program": "dft", "energy_above_hull_meV_per_atom": 0, "band_gap_eV": 2.03, "band_gap_with_spin_orbit_eV": 1.92, "magnetic_order": "none"}, "run_times": {"this_property": ["HSE06 single point (20 atoms, 3×3×3 k-mesh): 30 s on 16 vCPUs (Intel Xeon).", "HSE06+SOC single point (20 atoms, 3×3×3 k-mesh): 77 s on 32 vCPUs (Intel Xeon).", "Together these used 49 vCPU-minutes."]}}